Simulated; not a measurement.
{"formula": "AgMo6Se8", "space_group": "R-3", "property": "plasma frequency and Fermi velocity", "method": {"name": "r²SCAN", "program": "The DFT code and BoltzTraP2 26.3.1", "known_error": "In our tests on 28 metals, its plasma frequencies missed the measured ones by 13% in the median and were mostly too high, most of all in the magnets Fe and FeSn, at 1.7 and 2.6 times the measured."}, "notes": ["BoltzTraP2 interpolated the bands from 342 irreducible k-points. The sums over the Fermi surface are at 300 K, without spin–orbit coupling. The plasma frequency is Drude's, unscreened. All electrons are taken to have one mean free path λ, which isn't calculated. Correlations that make electrons heavier are left out."], "caution": "The crystal's structure or ground state is in some doubt; see the notes after the results.", "values": {"plasma_frequency_eV": 1.43, "rms_fermi_velocity_1e5_m_per_s": 1.48, "resistivity_times_mean_free_path_1e-16_ohm_m2": 39.6, "lowest_plasma_frequency_eV": 1.37, "highest_plasma_frequency_eV": 1.46, "resistivity_times_mean_free_path_along_best_axis_1e-16_ohm_m2": 38.3, "resistivity_times_mean_free_path_along_worst_axis_1e-16_ohm_m2": 40.3}, "structure": {"cell": {"a": 9.807, "c": 11.345}, "sites": [["Ag", "3a", 0, 0, 0], ["Mo", "18f", 0.0151, 0.1645, 0.4017], ["Se", "6c", 0, 0, 0.2244], ["Se", "18f", 0.0118, 0.3785, 0.253]], "relaxed_in": "r²SCAN", "starting_structure": "a calculated one from the Materials Project"}, "ground_state": {"method": "r²SCAN", "program": "dft", "energy_above_hull_meV_per_atom": 41, "magnetic_order": "none", "kind_of_order_is_decided_in_this_method": false}, "notes_on_the_results": {"notes": ["The plasma frequency is 1.46 eV in the ab plane and 1.37 along c, with a root mean square of 1.43.", "The resistivity times λ is 40.3 × 10⁻¹⁶ Ω m² in the ab plane and 38.3 along c, with a harmonic mean of 39.6.", "The remaining notes are on the crystal's structure and ground state.", "The magnetic order is undecided, since the lowest states are too close to rank with confidence."]}, "run_times": {"this_property": ["r²SCAN single point with band energies, 5 runs (15 atoms, 160 k-points): from 9 s (bands at 46 k-points) to 33 s (bands at 342 k-points) on 16 vCPUs, summing to 2.0 min.", "BoltzTraP2, band interpolation and Boltzmann transport, 3 runs (15 atoms, 5 bands): from 2 s (46 irreducible k-points) to 2 s (342 irreducible k-points) on 4 vCPUs (Intel Xeon), summing to 6 s.", "Together these used 33 vCPU-minutes."]}}